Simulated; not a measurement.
{"formula": "UNpGa", "space_group": "P-1", "property": "orbital make-up of the electronic states", "method": {"name": "r²SCAN, with Löwdin's projections of the states", "program": "our DFT code", "known_error": "In our tests on 61 crystals, our DFT code and VASP agreed within 0.05 eV on a centre and 1 point on a share nine times in ten, but another choice of orbitals often changes a share by 10 to 60% of itself, and typically moves a centre by 0.1 eV, or by 0.3 for an early metal's d and 0.7 for a metal's p."}, "notes": ["Our DFT code projects the states on free atoms' orbitals, made orthogonal by Löwdin's method, and our own script averages over energy, so counts and shares are approximate.", "A shell's centre is the mean energy of the middle 80% of its filled states, over all its element's atoms, and its marks are the means around their 10% and 90% points. Its count includes its share of the bonds, so a formally empty shell has one too.", "Energies are from the Fermi level, and states are counted down to −12 eV, or −17 for U 6d, Np 6d, Ga 4s and Ga 4p. A shell may have gaps between its marks, so its centre is a mean and needn't be a level. Weight in a distant band can pull a mark far out, and the centre too.", "In reality the 5f states of U and Np are much changed by spin–orbit coupling and by correlation, which are left out, so their figures are only a rough guide.", "Densities of states are of both spins, and are converged to about 5%, except beside narrow peaks and in dips. Those at the Fermi level are averaged over about 0.1 eV, so beside a steep edge they take in its tail.", "The rest of the states lies in shells that aren't named, such as most elements' outer s, or in no orbital, as between the atoms. Most metals' empty p shells aren't projected on, so their neighbours' counts and shares take in part of that weight.", "The d shells of U and Np are wide enough to take in part of the neighbours' states, so their weight in the filled states and at the Fermi level can be too high.", "The remaining notes are on the crystal's structure and ground state.", "A partly filled 5f shell has several states in r²SCAN, and a calculation can end in one that is up to 0.1 eV per atom above the lowest, with another gap and another ranking of the magnetic orders. In our tests, r²SCAN's volumes for metals with moments on uranium, plutonium or americium ran from 6% too small to 15% too large. An order of the 5f electrons can distort a crystal far more here than it really does: in our tests it strained a cubic one by 3.5%.", "The ground state's moments on neptunium are the spins alone, without the orbital moments that spin–orbit coupling brings. The real moments on neptunium, and their order, may be quite different, and in many such metals they vanish.", "DFT can miss strong correlation in the 5f bands of uranium and neptunium, so the real states at the Fermi level may be quite different.", "r²SCAN can give a metal moments that are too large, or that the real one lacks, and can choose the wrong order."], "structure": {"cell": {"a": 3.708, "b": 4.875, "c": 6.851, "alpha": 86.72, "beta": 74.41, "gamma": 88.99}, "sites": [["U", "2i", 0.1046, 0.2253, 0.2957], ["Np", "2i", 0.2676, 0.7529, 0.963], ["Ga", "2i", 0.4149, 0.2763, 0.6689]], "relaxed_in": "r²SCAN", "starting_structure": "a guess, made by putting other elements into another crystal's structure, and relaxing or resizing it with learned potentials"}, "values": {"filled_shells": {"U 6d": {"electrons_per_atom": 2.7, "centre_eV": -2.68, "lower_mark_eV": -6.7, "upper_mark_eV": -0.8}, "U 5f": {"electrons_per_atom": 3.0, "centre_eV": -0.97, "lower_mark_eV": -2.3, "upper_mark_eV": -0.2}, "Np 6d": {"electrons_per_atom": 2.5, "centre_eV": -2.41, "lower_mark_eV": -5.6, "upper_mark_eV": -0.8}, "Np 5f": {"electrons_per_atom": 4.2, "centre_eV": -1.06, "lower_mark_eV": -2.2, "upper_mark_eV": -0.3}, "Ga 4s": {"electrons_per_atom": 0.9, "centre_eV": -6.42, "lower_mark_eV": -7.4, "upper_mark_eV": -3.5}, "Ga 4p": {"electrons_per_atom": 1.7, "centre_eV": -2.18, "lower_mark_eV": -4.3, "upper_mark_eV": -0.6}}, "states_at_the_fermi_level_per_eV_per_atom": 1.21, "mean_states_per_eV_per_atom_in_ranges_from_the_fermi_level": {"−1.5 to 0 eV": 1.67, "−0.3 to 0 eV": 1.29, "0 to 0.3 eV": 1.36, "0 to 1.5 eV": 2.23}, "shares_at_the_fermi_level_percent": {"U 5f": 47, "Np 5f": 32, "U 6d": 7, "Np 6d": 6, "Ga 4p": 5, "Ga 4s": 1, "the rest": 3}, "states_at_the_fermi_level_per_eV_per_atom_of_its_element": {"U 6d": 0.25, "U 5f": 1.7, "Np 6d": 0.21, "Np 5f": 1.15, "Ga 4s": 0.02, "Ga 4p": 0.17}}, "ground_state": {"method": "r²SCAN", "program": "our DFT code", "energy_above_hull_meV_per_atom": 89, "magnetic_order": "antiferromagnetic"}, "notes_on_the_results": {"notes": ["Within 1.5 eV of the Fermi level the density of states, per eV and atom and averaged over about 0.1 eV, is highest (3.17) at the upper end of that range. Within 1.5 eV of the Fermi level it is lowest (1.21) at the Fermi level.", "The remaining notes are on the crystal's structure and ground state.", "The crystal's relaxation began in space group Cmcm with 6 atoms in the primitive cell, and didn't keep that symmetry."]}, "run_times": {"this_property": ["Our DFT code, r²SCAN single point with density of states (12 atoms, 6×6×6 k-mesh, 1,440-point k-mesh for the density of states, spin-polarised): 7.3 min on 16 vCPUs (Intel Xeon)."]}}